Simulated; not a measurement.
{"formula": "SrEuMgWO6", "space_group": "F-43m", "property": "magnetic ground state among collinear orders", "method": {"name": "r²SCAN", "program": "dft", "known_error": "On compounds whose moments are Eu's in our tests, it told rightly whether a magnet has a net moment or is an antiferromagnet in 40 of 65, gave a net moment to 25 of the 51 antiferromagnets, and gave moments to all 6 that have no magnetic order. Its competing phases and elements may have used any of our builds. Put on one zero, their energies agreed within 0.13 meV per atom in nine of ten, but about one magnetic run in fifty ended in another state."}, "notes": ["The moments are spins alone, and a site's is that within a sphere whose radius is about 0.4 of its atom's shortest bond.", "The values with spin–orbit coupling rest on a further run, with no atom moved and the spins started along c. All the others leave it out.", "r²SCAN can make the volume of a compound of divalent Eu 5% too small.", "r²SCAN puts europium's filled 4f states too high, so the real gap may be much wider than r²SCAN's.", "The ground state's two gaps alone don't show whether spin–orbit coupling has inverted the bands.", "With spin–orbit coupling a gap in r²SCAN is usually too narrow, unless the bands are inverted, so it needn't be nearer the real one than the gap without."], "caution": "Some of these results are doubtful; see the notes after them.", "values": {"magnetic_order": "ferromagnetic", "kind_of_order_is_decided_in_this_method": true, "net_moment_μB_per_formula_unit": 7.0, "magnetisation_T": 0.66, "site_moments_μB": {"Eu": 6.76, "W": 0.06}, "with_spin_orbit": {"sizes_of_spin_moments_μB": {"Eu": 6.72}, "net_spin_moment_μB_per_formula_unit": 6.97}, "without_it_on_the_same_k_points": {"sizes_of_spin_moments_μB": {"Eu": 6.76}, "net_spin_moment_μB_per_formula_unit": 7.0}, "list_of_orders": [{"order": "parallel spins", "energy_meV_per_magnetic_atom": 0}, {"order": "spins opposed in half of the Eu–Eu pairs at 5.58 Å", "energy_meV_per_magnetic_atom": 3.5}, {"order": "spins opposed in 7/12 of the Eu–Eu pairs at 5.58 Å", "energy_meV_per_magnetic_atom": 4.3}, {"order": "spins opposed in 2/3 of the Eu–Eu pairs at 5.58 Å", "energy_meV_per_magnetic_atom": 5.0}]}, "structure": {"cell": {"a": 7.896}, "sites": [["Sr", "4a", 0, 0, 0], ["Eu", "4b", 0.5, 0.5, 0.5], ["Mg", "4c", 0.25, 0.25, 0.25], ["W", "4d", 0.75, 0.75, 0.75], ["O", "24g", 0.5072, 0.25, 0.25]], "relaxed_in": "r²SCAN", "starting_structure": "a calculated one from the Materials Project"}, "ground_state": {"method": "r²SCAN", "program": "dft", "energy_above_hull_meV_per_atom": 16}, "notes_on_the_results": {"notes": ["By their coarse meshes of k-points, the list's energies can be several meV off.", "The pairs that O bridges at over 140° are Eu–O–Eu at 5.58 Å (178°).", "This is the lowest state found from four collinear starts. The list's distances and energies, per Eu, are from rougher runs with fewer k-points, on the structure relaxed from parallel spins. With the full k-points, and relaxed only where that promised a gain, the best other state lies 3.5 meV per Eu higher."]}}